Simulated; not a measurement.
{"material": "amorphous SiO₂/largely crystalline HfO₂ with an oxide layer of 75% Al and 25% Po", "family": "dipole layers between amorphous silica and largely crystalline hafnia", "design": {"dopant": "Po", "codopant": "Al", "share": 75}, "added_cations_1e14_per_cm2": {"Al": 5.44, "Po": 1.81}, "method": "Learned potentials made this structure. NEP89 quenched the two films, and PET-MAD relaxed them, and then, with every mass set to 25 u, melted the middle of the stack at 5000 K, held it at 3200 K for 4.5 ps, cooled it to 1400 K in 9 ps and then to 100 K, and relaxed it. r²SCAN at 500 eV (PAW, Γ point, dipole correction) then relaxed it for up to 12 steps, towards 0.12 eV/Å. Atoms tagged 0 stayed where the potentials put them, and those tagged 2 moved as one body. The undoped stacks' and crystalline oxides' values were calculated beforehand in the DFT code, with the same PAW files. A threshold shift is the vacuum step of a blank, which is the same stack with a layer of HfO₂, less this stack's.", "check_against_measurements": "This method missed its check: for six elements, differences between mean shifts were 0.32 V off, where 0.25 was allowed and predicting no change gives 0.44. That supports a large change's direction, and not its size. The other quantities are unchecked. Measured with Al alone, in other stacks: +40 mV for each 10¹⁴/cm² (Suarez-Segovia et al., IEEE Electron Device Letters), and +0.12 V for 0.56 nm of its oxide (Zheng et al., IEEE Transactions on Electron Devices, 2022). No measured shift was compared for Po.", "limits": "There is no silicon channel, gate metal or fixed charge, and the layer was put at the interface by hand. The potentials have no explicit long-range electrostatics. PET-MAD's energies favour large dipoles more than r²SCAN's do, so it probably exaggerates differences between layers. The slab's free faces can set its gap. The melt's height is fixed by an assumed volume for each oxide, which the added thickness mostly repeats.", "note": "This is one small glass. Its step scatters from glass to glass by 0.6 to 1.2 V, depending on the layer, so only the mean of many is a prediction. A state's shares are as the DFT code divides it among the atoms, and another division would give other shares.", "zero_of_the_shifts": "The blank only adds HfO₂ to HfO₂, which should shift nothing, yet its vacuum step lies 0.26 ± 0.05 V from that of the stack with no layer, for an unknown cause. So the zero of these shifts is unsure by about that much, and those from the blank were mostly more negative than the measured ones.", "threshold_shift_of_all_cells_V": {"mean": -0.368, "standard_error": 0.079, "cells": 126, "mean_from_the_stack_with_no_layer": -0.106}, "r2SCAN": {"vacuum_step_hafnia_less_silica_eV": -1.377, "slab_gap_eV": 4.031, "highest_filled_state_shares": {"O": 0.95, "Si": 0.0, "Hf": 0.02, "Al": 0.02, "Po": 0.01}, "lowest_empty_state_shares": {"O": 0.49, "Si": 0.01, "Hf": 0.07, "Al": 0.01, "Po": 0.41}, "threshold_shift_V": -0.04, "largest_force_left_eV_per_angstrom": 0.1, "dopants": {"Al": {"effective_coordination_number": 4.69, "oxygen_bond_angstrom": 1.827, "share_of_its_oxygens_on_Si": 0.52, "share_of_its_oxygens_on_Hf": 0.56}, "Po": {"effective_coordination_number": 4.18, "oxygen_bond_angstrom": 2.136, "share_of_its_oxygens_on_Si": 0.56, "share_of_its_oxygens_on_Hf": 0.22}}, "Si_O_Si_bridges": 40, "oxygens_on_one_Si": 16, "O_O_bonds": 0}, "structure_from_the_learned_potentials": {"cell_angstrom": [10.5, 10.5, 29.0], "elements": "O O O O O O Si O O O O O Si Si O O Si O O Si O O Si Si O O O Si O Si Si O O O O O Si O O O Si O O Si Si Si O Si Si Si Si Si O O Si Si O O O O O Si O O Si O O O O O O O Hf O Hf Hf O Hf Hf Hf O Hf O O O O O O O Hf Hf O Hf Hf O O O O Hf O O O Hf O O O O Hf O O O O O Hf O O O Hf Hf Hf O Hf O O O Hf Hf O O O O O O O O O O Hf Hf O O O Hf O O Al Al O O Al Po O Al O O O O Al O O O O O Al Po", "tags": "110111010000111101000011111101010110011010100010111110011111100110000001211121212222122121212111212211212112111221112111122221221122122221211122111111111111111111111", "positions_angstrom": [[6.076, 3.741, 11.307], [3.382, 9.858, 13.69], [5.738, 10.232, 6.499], [1.308, 4.828, 16.244], [3.347, 3.606, 11.949], [5.036, 1.941, 9.995], [6.43, 6.566, 7.727], [2.192, 8.532, 11.726], [1.25, 0.537, 7.612], [0.655, 1.933, 5.492], [3.642, 8.702, 6.937], [6.142, 5.999, 9.249], [8.01, 1.746, 12.943], [5.16, 6.872, 10.245], [10.042, 1.374, 9.308], [2.705, 0.193, 16.216], [0.728, 7.141, 8.128], [2.282, 1.875, 9.614], [9.621, 7.134, 5.582], [8.644, 1.46, 8.466], [10.139, 5.967, 7.886], [3.02, 0.403, 5.819], [4.768, 4.396, 11.97], [9.247, 4.255, 13.565], [8.009, 8.116, 12.72], [8.145, 3.36, 12.837], [6.025, 9.729, 13.276], [9.232, 7.298, 13.348], [0.461, 9.756, 5.386], [5.0, 4.124, 15.125], [0.999, 1.764, 8.649], [4.575, 5.844, 11.314], [2.16, 6.698, 7.476], [0.888, 7.378, 9.73], [9.424, 1.085, 13.112], [4.944, 6.432, 7.013], [1.363, 0.512, 5.996], [7.598, 2.419, 9.344], [0.152, 4.112, 12.804], [7.773, 0.113, 8.24], [3.706, 1.075, 9.783], [8.379, 9.39, 6.07], [6.514, 3.697, 15.252], [7.14, 9.61, 7.127], [4.124, 10.233, 6.876], [3.674, 7.267, 7.648], [7.097, 1.346, 11.672], [10.28, 2.947, 6.476], [1.212, 7.319, 11.317], [6.397, 8.278, 12.663], [2.62, 10.012, 12.224], [6.489, 2.355, 10.539], [9.801, 7.742, 14.849], [0.056, 8.493, 7.533], [9.87, 8.713, 6.08], [7.31, 0.309, 15.528], [8.756, 5.777, 13.598], [10.406, 7.445, 12.266], [4.853, 4.721, 13.604], [1.858, 5.868, 11.633], [9.363, 3.654, 15.111], [9.252, 5.818, 6.529], [8.962, 2.128, 7.014], [5.89, 8.044, 11.107], [9.474, 9.074, 15.745], [9.746, 4.379, 5.886], [3.961, 7.389, 9.243], [6.796, 8.162, 7.79], [7.65, 5.815, 6.935], [4.055, 0.388, 8.37], [0.745, 3.134, 7.792], [3.571, 0.093, 11.053], [5.206, 6.613, 22.083], [8.743, 4.142, 19.849], [7.821, 3.027, 16.464], [8.727, 5.548, 18.449], [5.205, 2.729, 23.557], [7.162, 8.221, 19.534], [3.455, 4.025, 23.187], [1.904, 0.299, 18.287], [1.706, 2.73, 23.559], [6.957, 9.276, 23.184], [10.456, 0.246, 21.798], [6.956, 2.776, 21.602], [1.407, 0.448, 12.604], [5.208, 7.981, 23.554], [5.205, 10.422, 23.609], [2.771, 6.647, 14.293], [3.454, 2.774, 21.602], [1.846, 5.537, 17.997], [3.456, 9.276, 23.184], [7.07, 6.867, 18.064], [6.953, 4.025, 23.187], [10.452, 2.638, 19.318], [3.497, 6.845, 17.967], [1.657, 6.839, 19.902], [3.456, 0.248, 21.795], [5.288, 4.328, 19.742], [8.704, 6.612, 22.085], [10.459, 8.026, 21.598], [3.91, 9.822, 18.756], [8.491, 1.595, 19.736], [10.456, 9.273, 23.186], [1.842, 1.652, 19.938], [3.457, 5.498, 21.798], [1.484, 4.103, 19.391], [10.442, 6.474, 18.016], [1.705, 6.612, 22.082], [3.596, 4.398, 17.982], [7.098, 4.464, 17.783], [6.453, 2.189, 17.787], [8.706, 7.98, 23.556], [8.705, 10.422, 23.614], [6.93, 3.092, 19.56], [3.898, 3.006, 15.401], [5.208, 7.191, 19.857], [10.457, 2.773, 21.605], [5.269, 0.593, 18.062], [0.027, 8.208, 19.284], [3.433, 3.07, 19.467], [8.893, 9.34, 19.792], [5.207, 1.362, 22.084], [3.457, 8.025, 21.6], [1.705, 5.171, 23.61], [5.205, 5.172, 23.611], [5.214, 5.707, 18.192], [1.706, 1.362, 22.086], [8.707, 2.731, 23.559], [3.564, 1.75, 17.877], [5.213, 1.651, 19.932], [8.702, 5.171, 23.613], [6.954, 5.498, 21.797], [1.577, 9.424, 19.843], [6.959, 8.026, 21.599], [1.705, 7.98, 23.553], [6.958, 0.25, 21.796], [1.707, 10.421, 23.612], [3.233, 8.131, 19.51], [10.455, 4.026, 23.188], [1.287, 2.302, 17.33], [6.874, 9.942, 18.508], [8.759, 6.884, 19.978], [8.708, 1.363, 22.088], [10.453, 5.498, 21.799], [7.279, 1.452, 14.402], [2.627, 2.03, 16.113], [0.428, 0.954, 13.919], [9.596, 3.592, 17.558], [8.279, 0.967, 16.7], [8.701, 0.107, 18.492], [2.132, 8.779, 15.475], [10.409, 0.686, 18.516], [0.365, 3.36, 16.154], [9.42, 8.995, 17.368], [4.256, 8.387, 15.627], [0.1, 10.167, 15.216], [5.717, 0.135, 15.942], [4.894, 9.714, 14.573], [5.708, 7.235, 13.665], [1.651, 8.726, 17.567], [4.906, 5.549, 15.987], [1.216, 2.269, 14.877], [7.965, 9.396, 15.226], [4.464, 6.786, 14.745], [2.085, 4.734, 13.303]]}, "structure_after_r2SCAN": {"cell_angstrom": [10.5, 10.5, 29.0], "elements": "O O O O O O Si O O O O O Si Si O O Si O O Si O O Si Si O O O Si O Si Si O O O O O Si O O O Si O O Si Si Si O Si Si Si Si Si O O Si Si O O O O O Si O O Si O O O O O O O Hf O Hf Hf O Hf Hf Hf O Hf O O O O O O O Hf Hf O Hf Hf O O O O Hf O O O Hf O O O O Hf O O O O O Hf O O O Hf Hf Hf O Hf O O O Hf Hf O O O O O O O O O O Hf Hf O O O Hf O O Al Al O O Al Po O Al O O O O Al O O O O O Al Po", "tags": "110111010000111101000011111101010110011010100010111110011111100110000001211121212222122121212111212211212112111221112111122221221122122221211122111111111111111111111", "positions_angstrom": [[6.142, 3.732, 11.27], [3.613, 9.566, 13.504], [5.738, 10.232, 6.499], [1.307, 4.54, 15.953], [3.454, 3.483, 11.885], [5.0, 2.006, 9.948], [6.43, 6.566, 7.727], [2.473, 8.256, 11.572], [1.25, 0.537, 7.612], [0.655, 1.933, 5.492], [3.642, 8.702, 6.937], [6.142, 5.999, 9.249], [8.031, 1.488, 12.759], [5.151, 6.857, 10.214], [10.04, 1.372, 9.307], [2.672, -0.051, 15.938], [0.728, 7.141, 8.128], [2.269, 1.865, 9.631], [9.621, 7.134, 5.582], [8.644, 1.46, 8.466], [10.139, 5.967, 7.886], [3.02, 0.403, 5.819], [4.806, 4.364, 11.878], [9.336, 3.964, 13.313], [8.107, 7.815, 12.561], [8.224, 3.088, 12.593], [6.304, 9.692, 13.152], [9.355, 7.045, 13.217], [0.461, 9.756, 5.386], [5.019, 3.924, 14.94], [0.999, 1.764, 8.649], [4.565, 5.828, 11.281], [2.16, 6.698, 7.476], [0.882, 7.347, 9.717], [9.427, 0.756, 12.826], [4.944, 6.432, 7.013], [1.363, 0.512, 5.996], [7.604, 2.431, 9.318], [0.239, 3.783, 12.572], [7.773, 0.113, 8.24], [3.703, 1.083, 9.767], [8.379, 9.39, 6.07], [6.513, 3.45, 14.951], [7.14, 9.61, 7.127], [4.124, 10.233, 6.876], [3.674, 7.267, 7.648], [6.997, 1.204, 11.549], [10.28, 2.947, 6.476], [1.34, 7.157, 11.248], [6.558, 8.234, 12.521], [2.776, 9.753, 12.115], [6.479, 2.331, 10.485], [9.832, 7.42, 14.751], [0.056, 8.493, 7.533], [9.87, 8.713, 6.08], [7.34, -0.009, 15.315], [8.908, 5.508, 13.327], [10.609, 7.375, 12.281], [4.888, 4.768, 13.507], [1.852, 5.648, 11.487], [9.386, 3.382, 14.856], [9.252, 5.818, 6.529], [8.962, 2.128, 7.014], [5.936, 8.014, 11.034], [9.492, 8.779, 15.594], [9.746, 4.379, 5.886], [3.961, 7.389, 9.243], [6.796, 8.162, 7.79], [7.65, 5.815, 6.935], [4.055, 0.388, 8.37], [0.745, 3.134, 7.792], [3.614, 0.043, 10.989], [5.178, 6.298, 21.794], [8.711, 3.842, 19.571], [7.807, 2.698, 16.176], [8.696, 5.238, 18.164], [5.178, 2.414, 23.268], [7.144, 7.918, 19.261], [3.428, 3.71, 22.898], [1.869, 0.014, 17.992], [1.678, 2.414, 23.27], [6.929, 8.961, 22.895], [10.428, -0.069, 21.509], [6.928, 2.46, 21.313], [1.451, -0.023, 12.576], [5.18, 7.666, 23.265], [5.178, 10.106, 23.32], [2.765, 6.414, 14.133], [3.426, 2.459, 21.313], [1.827, 5.245, 17.732], [3.428, 8.96, 22.895], [7.048, 6.566, 17.788], [6.926, 3.71, 22.898], [10.432, 2.341, 19.047], [3.464, 6.544, 17.717], [1.634, 6.536, 19.615], [3.428, -0.068, 21.506], [5.275, 4.023, 19.492], [8.676, 6.296, 21.796], [10.432, 7.711, 21.309], [3.852, 9.551, 18.474], [8.456, 1.288, 19.476], [10.428, 8.958, 22.896], [1.835, 1.35, 19.646], [3.429, 5.183, 21.508], [1.457, 3.803, 19.109], [10.416, 6.15, 17.743], [1.678, 6.296, 21.793], [3.582, 4.107, 17.722], [7.075, 4.149, 17.496], [6.426, 1.886, 17.488], [8.678, 7.665, 23.266], [8.678, 10.107, 23.324], [6.904, 2.783, 19.274], [3.856, 2.846, 15.101], [5.188, 6.901, 19.582], [10.429, 2.458, 21.316], [5.246, 0.283, 17.785], [-0.018, 7.892, 19.036], [3.415, 2.765, 19.182], [8.865, 9.046, 19.577], [5.179, 1.047, 21.795], [3.429, 7.709, 21.311], [1.678, 4.856, 23.321], [5.178, 4.856, 23.322], [5.198, 5.425, 17.979], [1.678, 1.046, 21.797], [8.679, 2.415, 23.27], [3.576, 1.486, 17.566], [5.193, 1.34, 19.639], [8.674, 4.856, 23.324], [6.927, 5.182, 21.508], [1.527, 9.118, 19.537], [6.932, 7.711, 21.31], [1.678, 7.664, 23.264], [6.93, -0.066, 21.507], [1.679, 10.106, 23.323], [3.198, 7.851, 19.228], [10.427, 3.71, 22.899], [1.286, 2.021, 17.067], [6.842, 9.646, 18.285], [8.731, 6.575, 19.691], [8.68, 1.048, 21.798], [10.426, 5.182, 21.51], [7.445, 1.26, 14.311], [2.645, 1.77, 15.845], [0.392, 0.634, 13.742], [9.569, 3.263, 17.279], [8.276, 0.632, 16.525], [8.68, -0.19, 18.277], [2.191, 8.542, 15.208], [10.38, 0.409, 18.255], [0.362, 3.07, 15.906], [9.405, 8.684, 17.205], [4.208, 8.083, 15.528], [0.044, 9.898, 15.041], [5.759, -0.217, 15.706], [5.088, 9.197, 14.362], [5.662, 7.419, 13.643], [1.641, 8.425, 17.233], [4.952, 5.323, 15.831], [1.207, 1.984, 14.622], [7.983, 9.06, 15.055], [4.466, 6.508, 14.552], [2.085, 4.514, 13.15]]}, "run_times": ["melt and quench of 2 cells with the learned potential PET-MAD, 64 runs (165 atoms): 3,810 to 7,407 s each on 4 vCPUs (AMD EPYC).", "r²SCAN relaxation, 127 runs (165 atoms): 298 to 1,766 s each on 16 vCPUs (AMD EPYC, Intel Xeon).", "HSE06 single point, 4 runs (165 atoms): 636 to 881 s each on 16 vCPUs (AMD EPYC, Intel Xeon)."]}